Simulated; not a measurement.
{"material": "amorphous SiO₂/largely crystalline HfO₂ with an oxide layer of 75% Mo and 25% In", "family": "dipole layers between amorphous silica and largely crystalline hafnia", "design": {"dopant": "Mo", "codopant": "In", "share": 25}, "added_cations_1e14_per_cm2": {"In": 1.81, "Mo": 5.44}, "method": "Learned potentials made this structure. NEP89 quenched the two films, and PET-MAD relaxed them, and then, with every mass set to 25 u, melted the middle of the stack at 5000 K, held it at 3200 K for 4.5 ps, cooled it to 1400 K in 9 ps and then to 100 K, and relaxed it. r²SCAN at 500 eV (PAW, Γ point, dipole correction) then relaxed it for up to 12 steps, towards 0.12 eV/Å. Atoms tagged 0 stayed where the potentials put them, and those tagged 2 moved as one body. The undoped stacks' and crystalline oxides' values were calculated beforehand in the DFT code, with the same PAW files. A threshold shift is the vacuum step of a blank, which is the same stack with a layer of HfO₂, less this stack's.", "check_against_measurements": "This method missed its check: for six elements, differences between mean shifts were 0.32 V off, where 0.25 was allowed and predicting no change gives 0.44. That supports a large change's direction, and not its size. The other quantities are unchecked. No measured shift was compared for In. No measured shift was compared for Mo.", "limits": "There is no silicon channel, gate metal or fixed charge, and the layer was put at the interface by hand. The potentials have no explicit long-range electrostatics. PET-MAD's energies favour large dipoles more than r²SCAN's do, so it probably exaggerates differences between layers. The slab's free faces can set its gap. The melt's height is fixed by an assumed volume for each oxide, which the added thickness mostly repeats.", "note": "This is one small glass. Its step scatters from glass to glass by 0.6 to 1.2 V, depending on the layer, so only the mean of many is a prediction. A state's shares are as the DFT code divides it among the atoms, and another division would give other shares.", "zero_of_the_shifts": "The blank only adds HfO₂ to HfO₂, which should shift nothing, yet its vacuum step lies 0.26 ± 0.05 V from that of the stack with no layer, for an unknown cause. So the zero of these shifts is unsure by about that much, and those from the blank were mostly more negative than the measured ones.", "threshold_shift_of_all_cells_V": {"mean": -0.289, "standard_error": 0.073, "cells": 125, "mean_from_the_stack_with_no_layer": -0.028}, "r2SCAN": {"vacuum_step_hafnia_less_silica_eV": -1.857, "slab_gap_eV": 2.702, "highest_filled_state_shares": {"O": 0.95, "Si": 0.0, "Hf": 0.05, "Mo": 0.0, "In": 0.0}, "lowest_empty_state_shares": {"O": 0.39, "Si": 0.0, "Hf": 0.03, "Mo": 0.56, "In": 0.03}, "threshold_shift_V": 0.197, "largest_force_left_eV_per_angstrom": 0.108, "dopants": {"In": {"effective_coordination_number": 5.67, "oxygen_bond_angstrom": 2.182, "share_of_its_oxygens_on_Si": 0.0, "share_of_its_oxygens_on_Hf": 0.73}, "Mo": {"effective_coordination_number": 3.92, "oxygen_bond_angstrom": 1.771, "share_of_its_oxygens_on_Si": 0.04, "share_of_its_oxygens_on_Hf": 0.67}}, "Si_O_Si_bridges": 47, "oxygens_on_one_Si": 2, "O_O_bonds": 0}, "structure_from_the_learned_potentials": {"cell_angstrom": [10.5, 10.5, 31.0], "elements": "O O O O O O Si O O O O Si O Si O O O O O O Si Si O O O Si O O Si Si O O Si O O O Si Si O O O Si O Si O Si O O O O O Si Si Si O O Si Si O Si O Si O Si O O O Si O O O Si O Hf Hf O O Hf O Hf Hf O O Hf O O Hf O O O O O Hf Hf Hf O O O O O O Hf O Hf O O O Hf O Hf O Hf Hf Hf O O Hf O O O O O O Hf O O O O O O O O Hf O O O Hf Hf O O Hf Hf O O O Mo Mo O Mo In O Mo O In O O O O Mo O O O Mo O O O O O O O O O O", "tags": "01110010100100101010101110010100001011001011010001100111001001001101110112221122112222222111111122212222122211122111112121111222112112212122211111111111111111111111111111111", "positions_angstrom": [[5.513, 0.102, 5.808], [9.594, 0.601, 10.041], [0.058, 6.435, 12.418], [6.301, 7.048, 10.518], [1.048, 9.253, 6.572], [4.401, 6.578, 8.696], [4.326, 3.653, 9.905], [0.268, 1.223, 5.767], [9.56, 8.896, 17.87], [9.171, 1.807, 7.753], [7.974, 6.078, 5.639], [5.374, 2.502, 12.396], [6.774, 4.021, 6.617], [9.333, 6.546, 8.38], [8.023, 0.188, 12.234], [2.059, 8.61, 8.885], [9.582, 8.756, 11.326], [5.366, 3.629, 8.699], [9.377, 6.543, 10.002], [2.837, 3.448, 9.258], [5.147, 7.669, 9.601], [8.251, 4.642, 6.417], [4.279, 4.959, 10.877], [8.026, 6.884, 12.367], [4.472, 3.668, 13.138], [6.03, 10.327, 8.822], [4.247, 4.987, 6.654], [6.296, 0.061, 10.379], [10.263, 1.562, 8.905], [2.487, 8.466, 10.414], [8.074, 7.434, 7.826], [4.642, 2.486, 6.4], [9.298, 1.867, 6.133], [9.106, 3.44, 5.695], [0.064, 0.455, 12.446], [2.879, 0.58, 6.307], [6.463, 10.334, 11.983], [1.514, 5.916, 11.911], [4.71, 0.629, 8.281], [7.489, 8.835, 5.712], [2.443, 0.771, 13.381], [4.408, 0.924, 6.691], [1.903, 7.035, 10.829], [1.623, 0.582, 12.036], [7.22, 0.104, 7.768], [4.246, 5.17, 12.499], [5.75, 8.758, 8.585], [9.016, 5.047, 7.807], [2.831, 7.26, 6.751], [1.89, 1.859, 11.093], [2.002, 9.716, 11.274], [1.318, 0.357, 6.687], [1.547, 7.996, 7.478], [1.574, 3.214, 10.277], [0.011, 4.922, 16.103], [1.338, 4.46, 11.249], [7.268, 7.373, 6.392], [4.265, 6.544, 7.074], [6.175, 8.818, 12.47], [5.257, 3.793, 7.086], [1.049, 0.831, 8.224], [6.467, 7.245, 12.125], [5.643, 7.14, 6.432], [7.098, 10.354, 6.157], [4.844, 2.461, 10.875], [4.091, 8.408, 10.578], [0.276, 7.023, 7.76], [9.418, 10.363, 11.483], [5.438, 6.213, 12.855], [0.203, 2.997, 9.475], [8.124, 0.929, 5.495], [9.387, 7.151, 11.519], [9.107, 4.902, 18.437], [0.462, 1.886, 25.074], [0.463, 7.141, 25.073], [5.715, 3.04, 25.496], [0.644, 3.071, 18.539], [2.443, 0.918, 15.287], [9.216, 8.291, 25.497], [9.213, 9.726, 23.969], [0.328, 0.766, 21.375], [9.265, 10.045, 21.903], [2.207, 8.289, 25.499], [7.462, 7.143, 25.078], [7.462, 0.637, 23.488], [3.962, 0.637, 23.486], [2.212, 4.475, 23.976], [5.713, 8.29, 25.505], [9.213, 5.849, 25.446], [2.161, 10.385, 21.703], [5.952, 5.242, 17.03], [0.753, 6.871, 17.644], [3.854, 6.136, 21.402], [9.4, 6.915, 18.668], [5.429, 3.302, 20.255], [7.584, 7.073, 19.645], [7.466, 3.363, 23.681], [3.962, 5.888, 23.491], [0.466, 5.88, 23.493], [5.753, 9.764, 21.812], [0.464, 3.354, 23.684], [3.962, 7.139, 25.077], [5.71, 0.599, 25.443], [2.211, 9.724, 23.968], [5.712, 2.64, 18.205], [0.462, 8.604, 23.674], [2.215, 5.847, 25.447], [5.714, 4.48, 23.972], [4.027, 4.681, 19.908], [4.055, 0.424, 21.21], [3.549, 1.056, 17.519], [5.712, 9.728, 23.973], [9.216, 4.478, 23.975], [6.118, 8.61, 19.969], [2.346, 7.37, 21.819], [9.249, 4.917, 21.723], [9.591, 3.71, 20.113], [3.541, 2.14, 20.244], [2.21, 3.036, 25.504], [7.341, 3.926, 19.868], [3.963, 3.362, 23.687], [7.426, 10.021, 19.739], [2.284, 4.712, 21.819], [2.199, 3.698, 19.906], [5.57, 7.155, 21.267], [9.211, 0.596, 25.441], [3.963, 8.611, 23.688], [0.462, 0.63, 23.49], [5.633, 4.584, 21.871], [0.8, 2.674, 21.01], [7.461, 5.889, 23.493], [0.686, 0.227, 16.397], [7.549, 0.584, 21.358], [9.213, 3.038, 25.501], [5.711, 5.848, 25.446], [2.044, 9.096, 18.218], [7.463, 1.893, 25.07], [0.698, 6.402, 21.499], [7.462, 8.611, 23.687], [2.211, 0.594, 25.44], [3.961, 1.889, 25.072], [3.969, 9.272, 17.465], [4.409, 9.769, 19.546], [3.253, 9.704, 15.714], [8.933, 1.923, 20.84], [7.68, 3.268, 14.354], [0.131, 3.384, 16.772], [8.159, 7.046, 16.867], [5.099, 1.595, 16.772], [7.298, 5.817, 21.302], [2.544, 4.631, 17.81], [2.441, 6.394, 17.89], [6.895, 3.085, 12.653], [7.419, 3.892, 17.637], [0.698, 5.18, 19.901], [5.982, 7.504, 15.168], [9.272, 2.698, 14.228], [5.524, 0.915, 12.784], [0.489, 9.894, 17.932], [7.772, 4.899, 14.83], [6.672, 2.517, 15.732], [1.346, 2.598, 15.735], [6.424, 6.947, 16.691], [4.203, 1.998, 15.27], [5.809, 1.711, 21.345], [3.091, 6.927, 19.433], [10.159, 7.597, 20.364], [5.753, 10.479, 16.773], [0.306, 0.45, 19.331], [3.514, 7.254, 16.762], [8.99, 2.645, 16.928], [2.785, 5.762, 12.936], [5.653, 8.098, 17.968]]}, "structure_after_r2SCAN": {"cell_angstrom": [10.5, 10.5, 31.0], "elements": "O O O O O O Si O O O O Si O Si O O O O O O Si Si O O O Si O O Si Si O O Si O O O Si Si O O O Si O Si O Si O O O O O Si Si Si O O Si Si O Si O Si O Si O O O Si O O O Si O Hf Hf O O Hf O Hf Hf O O Hf O O Hf O O O O O Hf Hf Hf O O O O O O Hf O Hf O O O Hf O Hf O Hf Hf Hf O O Hf O O O O O O Hf O O O O O O O O Hf O O O Hf Hf O O Hf Hf O O O Mo Mo O Mo In O Mo O In O O O O Mo O O O Mo O O O O O O O O O O", "tags": "01110010100100101010101110010100001011001011010001100111001001001101110112221122112222222111111122212222122211122111112121111222112112212122211111111111111111111111111111111", "positions_angstrom": [[5.513, 0.102, 5.808], [9.637, 0.603, 10.063], [0.05, 6.444, 12.447], [6.29, 7.052, 10.525], [1.048, 9.253, 6.572], [4.401, 6.578, 8.696], [4.336, 3.662, 9.916], [0.268, 1.223, 5.767], [10.705, 8.833, 18.076], [9.171, 1.807, 7.753], [7.974, 6.078, 5.639], [5.514, 2.579, 12.419], [6.774, 4.021, 6.617], [9.333, 6.546, 8.38], [8.095, 0.197, 12.235], [2.059, 8.61, 8.885], [9.656, 8.766, 11.336], [5.366, 3.629, 8.699], [9.389, 6.557, 10.003], [2.837, 3.448, 9.258], [5.146, 7.674, 9.598], [8.251, 4.642, 6.417], [4.268, 4.977, 10.889], [8.032, 6.922, 12.341], [4.557, 3.705, 13.158], [6.03, 10.327, 8.822], [4.247, 4.987, 6.654], [6.338, 0.078, 10.372], [10.263, 1.562, 8.905], [2.517, 8.571, 10.413], [8.074, 7.434, 7.826], [4.642, 2.486, 6.4], [9.298, 1.867, 6.133], [9.106, 3.44, 5.695], [0.164, 0.439, 12.483], [2.879, 0.58, 6.307], [6.53, 10.37, 11.973], [1.524, 5.987, 11.933], [4.71, 0.629, 8.281], [7.489, 8.835, 5.712], [2.616, 0.675, 13.451], [4.408, 0.924, 6.691], [1.906, 7.21, 10.976], [1.723, 0.661, 12.114], [7.22, 0.104, 7.768], [4.262, 5.193, 12.511], [5.75, 8.758, 8.585], [9.016, 5.047, 7.807], [2.831, 7.26, 6.751], [1.944, 2.052, 11.319], [2.112, 9.915, 11.168], [1.318, 0.357, 6.687], [1.547, 7.996, 7.478], [1.587, 3.269, 10.311], [1.095, 4.991, 16.222], [1.329, 4.614, 11.13], [7.268, 7.373, 6.392], [4.265, 6.544, 7.074], [6.2, 8.861, 12.466], [5.257, 3.793, 7.086], [1.049, 0.831, 8.224], [6.474, 7.285, 12.124], [5.643, 7.14, 6.432], [7.098, 10.354, 6.157], [4.958, 2.528, 10.903], [4.115, 8.446, 10.568], [0.276, 7.023, 7.76], [9.507, 10.371, 11.51], [5.427, 6.279, 12.874], [0.225, 2.967, 9.52], [8.124, 0.929, 5.495], [9.409, 7.17, 11.52], [10.203, 4.794, 18.51], [1.576, 1.783, 25.212], [1.576, 7.038, 25.21], [6.829, 2.936, 25.633], [1.702, 3.012, 18.636], [3.27, 0.907, 15.244], [10.33, 8.187, 25.635], [10.327, 9.623, 24.106], [1.443, 0.673, 21.524], [10.391, 9.941, 22.042], [3.321, 8.185, 25.636], [8.576, 7.039, 25.215], [8.576, 0.534, 23.625], [5.075, 0.533, 23.623], [3.326, 4.372, 24.113], [6.827, 8.187, 25.642], [10.327, 5.745, 25.584], [3.272, 10.287, 21.846], [7.078, 5.323, 17.138], [1.904, 6.811, 17.919], [4.949, 6.043, 21.532], [10.465, 6.816, 18.764], [6.518, 3.202, 20.396], [8.583, 6.916, 19.644], [8.58, 3.26, 23.819], [5.076, 5.785, 23.628], [1.579, 5.776, 23.63], [6.845, 9.648, 21.928], [1.578, 3.25, 23.821], [5.076, 7.036, 25.214], [6.823, 0.496, 25.58], [3.325, 9.62, 24.105], [6.648, 2.685, 18.306], [1.576, 8.5, 23.812], [3.329, 5.743, 25.585], [6.828, 4.376, 24.109], [5.098, 4.582, 20.078], [5.164, 0.324, 21.324], [4.488, 1.101, 17.714], [6.826, 9.624, 24.111], [10.33, 4.374, 24.112], [7.161, 8.506, 20.039], [3.413, 7.262, 21.854], [10.327, 4.77, 21.855], [10.662, 3.581, 20.221], [4.632, 2.056, 20.424], [3.324, 2.932, 25.641], [8.44, 3.778, 19.942], [5.077, 3.258, 23.824], [8.541, 9.84, 19.881], [3.383, 4.61, 21.968], [3.278, 3.599, 20.035], [6.676, 7.06, 21.393], [10.325, 0.493, 25.579], [5.077, 8.507, 23.826], [1.576, 0.526, 23.627], [6.776, 4.478, 21.998], [1.874, 2.581, 21.139], [8.575, 5.786, 23.631], [1.685, 0.213, 16.515], [8.66, 0.435, 21.481], [10.327, 2.935, 25.638], [6.824, 5.745, 25.583], [3.159, 9.053, 18.273], [8.577, 1.79, 25.208], [1.761, 6.272, 21.636], [8.575, 8.507, 23.824], [3.325, 0.491, 25.577], [5.075, 1.786, 25.209], [5.067, 9.326, 17.473], [5.505, 9.732, 19.616], [4.235, 9.8, 15.772], [10.024, 1.784, 20.936], [8.13, 3.389, 14.237], [1.132, 3.446, 16.895], [9.325, 7.042, 16.906], [5.938, 1.694, 16.864], [8.413, 5.74, 21.407], [3.706, 4.63, 17.93], [3.624, 6.389, 18.012], [7.019, 3.154, 12.72], [8.418, 3.835, 17.721], [1.796, 5.066, 20.05], [7.109, 7.492, 15.194], [9.642, 2.727, 13.906], [5.622, 0.976, 12.784], [1.605, 9.861, 18.055], [8.421, 5.026, 14.561], [7.464, 2.745, 15.87], [2.298, 2.619, 15.837], [7.579, 6.995, 16.733], [5.018, 2.032, 15.34], [6.934, 1.588, 21.433], [4.386, 6.897, 19.514], [11.067, 7.382, 20.563], [6.702, 10.62, 16.791], [1.484, 0.39, 19.478], [4.618, 7.292, 16.828], [10.001, 2.703, 16.858], [2.784, 5.736, 12.955], [6.808, 8.2, 17.954]]}, "run_times": ["melt and quench of 2 cells with the learned potential PET-MAD, 64 runs (173 atoms): 3,303 to 6,552 s each on 4 vCPUs (AMD EPYC).", "r²SCAN relaxation, 128 runs (173 atoms): 122 to 1,024 s each on 16 vCPUs (AMD EPYC, Intel Xeon).", "HSE06 single point, 3 runs (173 atoms): 577 to 1,211 s each on 16 vCPUs (AMD EPYC, Intel Xeon)."]}